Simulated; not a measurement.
{"formula": "NaGaHfCl6", "space_group": "P-31c", "property": "effective masses", "method": {"name": "r²SCAN+rVV10 without spin–orbit coupling or phonons, as the bare bands' conductivity masses, averaged over each edge's carriers at 300 K", "program": "The DFT code and BoltzTraP2 26.3.1", "known_error": "In our tests against HSE06 with spin–orbit coupling, r²SCAN's mean masses were 8% off for the electrons of 12 semiconductors and 13% off for the holes of nine, which were mostly too light."}, "notes": ["A carrier's mass is the harmonic mean over directions.", "The distance to the next band is the least at one k-point, among the states within 0.1 eV of the edge.", "The remaining notes are on the crystal's structure and ground state.", "The gap of a halide in r²SCAN+rVV10 is typically 25 to 35% too narrow, by our tests."], "values": {"electron_mass_mₑ": 1.2, "electron_masses_by_direction_mₑ": {"in the ab plane": 1.3, "along c": 1.0}, "electron_density_of_states_mass_mₑ": 2.5, "effective_density_of_conduction_states_at_300_K_per_cm3": 9.7e+19, "conduction_bottom_at": "M", "distance_to_the_next_conduction_band_eV": 0.21, "hole_mass_mₑ": 0.79, "hole_density_of_states_mass_mₑ": 0.76, "effective_density_of_valence_states_at_300_K_per_cm3": 1.7e+19, "valence_top_at": "Γ", "distance_to_the_next_valence_band_eV": 0.5}, "structure": {"cell": {"a": 6.826, "c": 12.107}, "sites": [["Na", "2c", "1/3", "2/3", 0.25], ["Ga", "2b", 0, 0, 0], ["Hf", "2d", "2/3", "1/3", 0.25], ["Cl", "12i", 0.0328, 0.3806, 0.6325]], "relaxed_in": "r²SCAN+rVV10", "starting_structure": "a calculated one from the Alexandria database"}, "ground_state": {"method": "r²SCAN+rVV10", "program": "dft", "energy_above_hull_meV_per_atom": 43, "magnetic_order": "none"}, "run_times": {"this_property": ["r²SCAN+rVV10 single point with band energies, 6 runs (18 atoms, 32 k-points): from 11 s (bands at 12 k-points) to 44 s (bands at 320 k-points) on 16 vCPUs (Intel Xeon), summing to 2.5 min.", "BoltzTraP2, band interpolation and Boltzmann transport (18 atoms, 8 bands, 261 irreducible k-points): 18 s on 4 vCPUs (AMD EPYC).", "Together these used 41 vCPU-minutes."]}}